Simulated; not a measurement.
{"material": "A free film of polar orthorhombic (Pca2₁) Hf0.5Zr0.5O2 with (011) faces, 16 layers of cations thick, at its crystal's own lattice, bare", "series": ["A free film of polar orthorhombic (Pca2₁) Hf0.5Zr0.5O2 with (011) faces, at its crystal's own lattice, bare. What changes is the thickness.", "A free film of a compound in the phase polar orthorhombic (Pca2₁) with (011) faces, 16 layers of cations thick, at its crystal's own lattice, bare. What changes is the compound.", "A free film of Hf0.5Zr0.5O2 with faces that come from the fluorite cube's {110}, 16 layers of cations thick, at its crystal's own lattice, bare. What changes is the phase and its face."], "method": "Plane-wave PAW DFT in VASP 6.6.1, with static nuclei and a 600 eV cutoff, on a neutral periodic film of Hf16Zr16O64 with 14 Å of vacuum and a dipole correction. It was cut from the crystal's r²SCAN+rVV10 structure (indexed on a cell of 5.248, 5.039 and 5.061 Å at 90.0°, 90.2° and 90.0°), with a face of 5.248 × 7.142 Å at 89.9°. Hf and Zr fill alternate planes, which cross the film. Energies are on a 2×1 k-mesh that is shifted off Γ. Levels are on a 2×2 one with Γ, which can miss a band's edge, and so are HSE06's energies, as differences from r²SCAN+rVV10's. One-shot HSE06 is HSE06's energy and levels on r²SCAN+rVV10's orbitals, without self-consistency. There is no vibrational energy, substrate or electrode. The learned potential PET-MAD, with an electrostatic term of ours, relaxed 948 arrangements of a face on 2 cuts between the layers of cations, with the inside held, and then 73 whole films. It also relaxed 8 starts made from the forms that like films take at another thickness or strain, in a smaller cell or in a like compound, or from its own with Hf and Zr exchanged. With steps from PET-MAD, r²SCAN+rVV10 relaxed 2 structures, and this is the lowest that keeps the phase. The others ended -1.70 eV from it. One that only DFT keeps may have little or no barrier against leaving its phase. No larger cell was searched, and no other phase unless this film or a like one fell into it. Every atom was free, with no symmetry. The other functionals' values are single points on that structure and on its crystal's. By our own marks, a film keeps its phase if at most a twentieth of its middle layers' bonds break, as few are new, and as vectors they lie within 0.35 Å of the crystal's on average. A bond that moves by over 1.2 Å counts as broken.", "known_errors": ["r²SCAN+rVV10's bare surface energies, as means over Wulff shapes, against 17 measured on oxides, nearly all by calorimetry on powders: 28% off on average (our mark is 25%), and 7 are too large in size; the changes between them are 79% off (mark 50%), and 37 of 49 go the right way. This missed our marks. The measurements disagree too: monoclinic ZrO2 has 3.45 J/m² by its heat of solution (Radha et al., 2009), and 1.93 by that of adsorbing water (Drazin and Castro, 2015).", "r²SCAN+rVV10's shifts of the outer atoms, against 18 from diffraction on TiO2, Al2O3, MgO and ZnO: 64% off on average (our mark is 40%), and 12 are too large in size; 16 of 18 have the right sign. This missed our marks.", "The crystals' ionisation energies in HSE06, one-shot or self-consistent, against 9 from photoemission on oxides and GaN: 7% off on average (our mark is 10%), and 3 are too large in size; the changes between them are 71% off (mark 50%), and 24 of 27 go the right way. This missed our marks.", "A search with twice the effort, from another seed, found a lower form, by over 0.02 J/m², in 0 of 40 bare films that keep their phase. The largest gain was 0.00 J/m², or 0% of their mean surface energy.", "The records give the forms so found, but a film with no such start may have missed as much.", "In PBEsol, Quantum ESPRESSO's energies for each area differ from VASP's by 1.1% on average, in 82 of our bare films.", "On average over the 306 of our bare Hf0.5Zr0.5O2 films that had both, one-shot HSE06 differs from self-consistent HSE06 by 0.2% in the energy for each area, +0.05 eV (+0.6%) in the ionisation energy and +0.13 eV (+2.4%) in the gap."], "doubts": ["Some of these results are doubtful; see the notes after them."], "thickness_at_the_crystal's_density_nm": 2.86, "r²SCAN+rVV10_phase": "Of the 109 bonds that its middle has as cut, it has broken 0, and it has made 0 new. As vectors they lie 0.16 Å from the crystal's. The coordination there is 6.5. So it keeps its phase. It is only metastable, as another film that was found lies 1.70 eV a cell (53 meV per cation) lower in r²SCAN+rVV10, at the same lattice. Of the 109 bonds that that one's middle has as cut, it has broken 11, and it has made 11 new. As vectors they lie 0.59 Å from the crystal's. The coordination there is 6.3. So it has left its phase, as it was cut. Of the compound's crystals that we calculated, each turned and strained to fit, the nearest to its middle is non-polar orthorhombic (Pbcn), with the atoms a root-mean-square 0.44 Å off, and the next is polar orthorhombic (Pca2₁), at 0.44 Å. That is no close fit.", "energies": {"about": "The film's energy over that of its crystal, for the area of its two faces, so it's their mean.", "excess_energy_J_per_m2": {"r²SCAN+rVV10": 2.297, "r²SCAN": 2.028, "PBEsol": 1.915, "LDA": 2.148, "one-shot HSE06": 1.869, "spread_as_percent_of_the_main_value": 19}, "the_compound's_usual_phase": "monoclinic (P2₁/c)", "the_film's_energy_over_that_phase's_crystal_meV_per_cation": {"r²SCAN+rVV10": 374.6, "r²SCAN": 351.2, "PBEsol": 335.2, "LDA": 357.3, "one-shot HSE06": 339.4}, "its_own_crystal's_part_of_that_meV_per_cation": {"r²SCAN+rVV10": 38.7, "r²SCAN": 54.6, "PBEsol": 55.2, "LDA": 43.3, "one-shot HSE06": 66.1}}, "r²SCAN+rVV10_stress": {"about": "The film's stress beyond its crystal's, as the mean of its two faces. It's positive where a face would shrink, and x is along the cell's first axis.", "excess_stress_N_per_m": {"xx": -3.09, "yy": 0.86, "xy": 0.06}}, "r²SCAN+rVV10_polarisation": {"the_crystal's_bound_charge_by_formal_charges": "0.91 e on each face of the cell (39 μC/cm²), positive on the bottom", "cations'_mean_shift_against_the_anions_along_x_y_and_the_normal_A": {"in_the_crystal": [0.016, 0.204, -0.203], "in_the_film's_middle": [0.018, 0.187, -0.065]}, "about_that_shift": "The film's is the crystal's, plus the mean change in each middle cation's offset from the centre of the 8 anions that are its nearest in the unstrained crystal.", "that_shift_in_the_middle_along_the_crystal's_as_percent_of_it": 62}, "levels_eV": {"the_top's_vacuum_over_the_bottom's": {"r²SCAN+rVV10": 4.38, "r²SCAN": 4.38, "PBEsol": 3.96, "LDA": 3.94}}, "r²SCAN+rVV10_structure": {"about": "Coordinations are Hoppe's effective ones, with their weighted bond lengths. An anion's charge is Bader's, with its hydrogens'. A face's anions are those down to 1.2 Å under its outer layer of cations.", "space_group_within_0.05_A": "P1", "its_cut_leaves_two_like_faces": false, "the_crystal": {"coordination": 6.8, "bond_A": 2.139, "bader_charge_e": 2.67, "anions": ["4 O on 3 cations at 2.11 Å, -1.33 e", "4 O on 4 cations at 2.18 Å, -1.34 e"]}, "layers_of_cations_from_the_top": {"coordination": [5.2, 6.3, 6.6, 6.4, 6.5, 6.5, 6.5, 6.5, 6.5, 6.5, 6.5, 6.4, 6.5, 6.2, 6.7, 5.3], "bond_A": [2.082, 2.132, 2.126, 2.125, 2.125, 2.127, 2.124, 2.127, 2.124, 2.127, 2.125, 2.124, 2.125, 2.111, 2.144, 2.077], "bader_charge_e": [2.61, 2.65, 2.67, 2.67, 2.67, 2.67, 2.67, 2.67, 2.67, 2.67, 2.67, 2.67, 2.67, 2.66, 2.66, 2.59]}, "spacings_between_them_A": [1.506, 1.958, 1.716, 1.836, 1.791, 1.79, 1.807, 1.784, 1.807, 1.793, 1.782, 1.838, 1.714, 2.05, 1.346], "their_changes_from_the_crystal's_percent": [-16.1, 10.2, -4.4, 3.3, -0.2, 0.8, 0.7, 0.4, 0.7, 0.9, -0.7, 3.4, -4.5, 15.4, -25.0], "each_face's_anions_and_any_foreign_ones_inside": {"top": ["2 O on 2 cations at 2.00 Å, -1.25 e", "3 O on 3 cations at 2.12 Å, -1.31 e"], "bottom": ["1 O on 2 cations at 2.01 Å, -1.29 e", "3 O on 3 cations at 2.14 Å, -1.32 e"]}, "cell_A": [[5.248, 0.0, 0.0], [0.018, 7.142, 0.0], [0.0, 0.0, 41.7]], "fractional_positions": {"O": "0.0722 0.7280 0.8324; 0.2082 0.2407 0.8201; 0.6133 0.6088 0.8164; 0.7401 0.1929 0.8152; 0.3401 0.9549 0.7860; 0.2416 0.4974 0.7760; 0.8439 0.8888 0.7756; 0.7563 0.4473 0.7683; 0.1290 0.2103 0.7427; 0.6181 0.1399 0.7342; 0.2117 0.7418 0.7320; 0.7115 0.7011 0.7273; 0.3332 0.4584 0.6985; 0.8398 0.3929 0.6904; 0.2549 0.9944 0.6884; 0.7581 0.9572 0.6845; 0.1205 0.7125 0.6562; 0.6167 0.6471 0.6467; 0.2031 0.2419 0.6453; 0.7015 0.2043 0.6422; 0.3289 0.9587 0.6123; 0.8356 0.9005 0.6041; 0.2581 0.4957 0.6023; 0.7602 0.4569 0.5985; 0.1240 0.2148 0.5696; 0.6184 0.1488 0.5605; 0.2082 0.7443 0.5594; 0.7064 0.7061 0.5558; 0.3316 0.4617 0.5261; 0.8384 0.4025 0.5181; 0.2613 0.9972 0.5161; 0.7633 0.9592 0.5124; 0.1269 0.7169 0.4835; 0.6217 0.6512 0.4743; 0.2105 0.2463 0.4732; 0.7089 0.2084 0.4697; 0.3356 0.9639 0.4400; 0.8428 0.9043 0.4318; 0.2640 0.4995 0.4300; 0.7661 0.4609 0.4262; 0.1312 0.2187 0.3970; 0.6262 0.1526 0.3884; 0.2142 0.7483 0.3871; 0.7121 0.7111 0.3835; 0.3387 0.4659 0.3542; 0.8435 0.4084 0.3456; 0.2654 0.0009 0.3437; 0.7667 0.9619 0.3399; 0.1304 0.7189 0.3115; 0.6220 0.6525 0.3018; 0.2065 0.2509 0.3013; 0.7108 0.2150 0.2978; 0.3404 0.9704 0.2690; 0.8524 0.9011 0.2588; 0.2600 0.5023 0.2565; 0.7657 0.4636 0.2527; 0.6304 0.1441 0.2211; 0.1634 0.2261 0.2170; 0.2073 0.7544 0.2148; 0.7047 0.7223 0.2102; 0.7675 0.3945 0.1781; 0.2822 0.4894 0.1729; 0.2173 0.9884 0.1692; 0.6973 0.9824 0.1676", "Hf": "0.0259 0.9821 0.8143; 0.5200 0.7088 0.7740; 0.0176 0.4841 0.7320; 0.5142 0.2165 0.6893; 0.0097 0.9874 0.6466; 0.5127 0.7199 0.6013; 0.0123 0.4890 0.5608; 0.5151 0.2223 0.5153; 0.0147 0.9909 0.4746; 0.5185 0.7246 0.4291; 0.0173 0.4929 0.3884; 0.5194 0.2262 0.3437; 0.0150 0.9906 0.3015; 0.5202 0.7329 0.2573; 0.9974 0.4930 0.2125; 0.4640 0.2226 0.1804", "Zr": "0.9562 0.4787 0.8136; 0.4673 0.2369 0.7817; 0.9556 0.9735 0.7298; 0.4556 0.7359 0.6902; 0.9522 0.4703 0.6448; 0.4548 0.2358 0.6042; 0.9546 0.9733 0.5589; 0.4570 0.7380 0.5177; 0.9573 0.4751 0.4728; 0.4596 0.2406 0.4317; 0.9614 0.9766 0.3864; 0.4617 0.7428 0.3456; 0.9588 0.4809 0.2997; 0.4584 0.2505 0.2617; 0.9414 0.9806 0.2081; 0.4388 0.7563 0.1757"}}, "notes_on_the_results": {"doubts": ["The gap of the film is only 0.18 eV in r²SCAN+rVV10, so electrons may have moved between its faces or into empty states. Its k-mesh is then too coarse, so its energies and the vacuum's step are unsure, and no band edge is given.", "A triplet of the film was tried, and didn't converge.", "By formal charges, the crystal's polarisation and any moved ions leave over 11 μC/cm² on each face. So its energy and stress include those of the field and the changed polarisation throughout it, and aren't its faces' own.", "Any faces with which it leaves its phase are passed over, so its faces needn't be those that it has at other thicknesses.", "No barrier towards the lower film was calculated, so this one may only rest on a shoulder on the way there."]}, "run_times": ["a crystal's r²SCAN+rVV10 relaxation in VASP, with steps from PET-MAD, 5 runs (12 to 24 atoms): 246 to 776 s each on 16 vCPUs (AMD EPYC, Intel Xeon).", "a search of the faces with the learned potential PET-MAD, 2 runs (96 atoms): 947 to 1,247 s each on 16 vCPUs (AMD EPYC, Intel Xeon).", "a film's r²SCAN+rVV10 relaxation in VASP, with steps from PET-MAD, 5 runs (96 atoms): 1,707 to 8,242 s each on 32 vCPUs (AMD EPYC, Intel Xeon).", "relaxations with the learned potential PET-MAD (96 atoms): 271 s on 8 vCPUs (AMD EPYC).", "a film's single points in VASP, in r²SCAN+rVV10, r²SCAN, PBEsol and the LDA, with Bader's charges by critic2 (96 atoms): 4,747 s on 32 vCPUs (AMD EPYC).", "a film's one-shot HSE06 single point in VASP, after one in r²SCAN+rVV10 (96 atoms): 4,168 s on 32 vCPUs (Intel Xeon).", "a crystal's single points in VASP, in r²SCAN+rVV10, r²SCAN, PBEsol and the LDA, with Bader's charges by critic2 (12 atoms): 135 s on 8 vCPUs (AMD EPYC).", "a crystal's one-shot HSE06 single point in VASP, after one in r²SCAN+rVV10, 3 runs (12 atoms): 174 to 210 s each on 8 vCPUs (AMD EPYC).", "a crystal's single points in VASP, in r²SCAN+rVV10, r²SCAN, PBEsol and the LDA, with Bader's charges by critic2, 2 runs (12 atoms): 169 to 322 s each on 16 vCPUs (AMD EPYC)."]}